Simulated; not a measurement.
{"formula": "Lu2WO6", "space_group": "P2_12_12_1", "property": "point defect", "of": {"defect": "interstitial W"}, "method": {"name": "r²SCAN supercell at one k-point, searched from several starting structures in PBEsol, relaxed in VASP, given its energies by single points in our DFT code, corrected for its size, and set against HSE06's band edges", "program": "VASP 6.6.1 for the supercells' structures, with our DFT code for their energies, our DFT code for the band edges and the permittivity, and pydefect 0.10.1 for the correction", "known_error": "This sort of defect wasn't checked systematically, but donors' levels deeper than 0.1 eV were 0.4 eV from measured ones on average, and anion vacancies' 0.6 eV; formation energies were 0.5 eV off for Schottky and Frenkel pairs, nearly all in halides, and a like calculation of neutral oxygen vacancies was 0.8 eV off. All those tests but the oxygen vacancies' had VASP's energies for the supercells, and not our DFT code's. The cells weren't relaxed again in our DFT code, which would usually change the energies only slightly. A capture's relaxation and emission peak are more sensitive to that."}, "notes": ["Charges from +6 to 0 were calculated, in a supercell of 72 atoms whose images lie 10.3 Å apart. There, at one mean-value k-point, away from Γ, VASP relaxed 22 defect structures with PBEsol, and then, with r²SCAN, the best at each charge that the defect held. A relaxation stops, often at its first step in the second functional, once it is predicted to gain under 4 meV more in the first or 8 meV in the second, and that gain is counted. One that runs out of steps may have up to 50 meV left. The size correction (after Kumagai and Oba) uses a static permittivity of 17.1 to 19.3 by axis.", "The remaining notes are on the crystal's structure and ground state.", "In a wide-gap oxide of Ti, V, Nb, Ta, Mo or W, the gap in r²SCAN is typically 0 to 15% below the measured edge of absorption, by our tests.", "With spin–orbit coupling a gap in r²SCAN is usually too narrow, so it needn't be nearer the real one than the gap without."], "caution": "Some of these results are doubtful; see the notes after them.", "values": {"host_band_gap_eV": 4.97, "stable_charges": [6, 5, 2, 1, 0], "further_charges_may_be_stable": true, "transition_levels": [{"charges": "+6/+5", "above_valence_band_eV": 2.37, "below_conduction_band_eV": 2.59}, {"charges": "+5/+2", "above_valence_band_eV": 2.94, "below_conduction_band_eV": 2.03}, {"charges": "+2/+1", "above_valence_band_eV": 3.48, "below_conduction_band_eV": 1.49}, {"charges": "+1/0", "above_valence_band_eV": 4.09, "below_conduction_band_eV": 0.88}], "formation_energy_with_fermi_level_at_valence_band_top_eV": {"+6": -14.43, "+5": -12.06, "+4": -9.1, "+3": -5.81, "+2": -3.25, "+1": 0.23, "0": 4.32}, "formation_energy_with_fermi_level_in_mid_gap_eV": 0.36, "growth_for_these_energies": {"favours_the_defect": "most", "chemical_potentials_from_elements_at_0_K_eV": {"W": 0.0}, "in_equilibrium_with": ["elemental W"]}, "opposite_growth": {"chemical_potentials_from_elements_at_0_K_eV": {"W": -6.52}, "in_equilibrium_with": ["O₂ gas at 1000 K and 1 bar", "solid Lu₆WO₁₂ from the Materials Project"], "adds_to_formation_energy_eV": 6.52}, "unpaired_electrons": {"+6": 0, "+5": 1, "+2": 0, "+1": 1, "0": 0}, "capture_of_a_carrier": {"charge_before": 2, "captures": "hole", "zero_phonon_line_eV": 2.56, "relaxation_energy_eV": 0.89, "mean_phonon_energy_meV": 54, "huang_rhys_factor": null, "classical_barrier_to_nonradiative_capture_eV": null, "emission_peak_if_radiative_eV": 1.67, "emission_width_at_300_K_eV": 0.59}}, "structure": {"cell": {"a": 5.135, "b": 8.94, "c": 9.753}, "sites": [["Lu", "4a", 0.0147, 0.1038, 0.4674], ["Lu", "4a", 0.04, 0.2194, 0.8736], ["W", "4a", 0.0376, 0.4948, 0.3448], ["O", "4a", 0.09, 0.8421, 0.032], ["O", "4a", 0.1778, 0.6381, 0.8182], ["O", "4a", 0.1776, 0.9543, 0.302], ["O", "4a", 0.1975, 0.6412, 0.2345], ["O", "4a", 0.2345, 0.1155, 0.0699], ["O", "4a", 0.2468, 0.5896, 0.4955]], "relaxed_in": "r²SCAN", "starting_structure": "a calculated one from the Alexandria database"}, "ground_state": {"method": "r²SCAN", "program": "our DFT code", "energy_above_hull_meV_per_atom": 25, "magnetic_order": "none"}, "notes_on_the_results": {"notes": ["From another starting structure this defect rearranged the whole cell, so a lower form exists, its energies are upper limits, and its levels may be wrong.", "Aligned by the mean electrostatic potential, HSE06's valence-band top lies 0.78 eV below r²SCAN's, and its conduction-band bottom 0.45 eV above r²SCAN's, whose gap is 3.73 eV with the supercell's settings. These values leave out spin–orbit coupling, which narrows the ground state's gap by 0.15 eV. Unless it is said below, a deep level stays put while those edges move, so its depth changes by that edge's shift.", "The formation energies and levels are from single points in our DFT code with r²SCAN, at the same k-point, on the structures that VASP relaxed: the perfect cell's and the defect's at charges of +6, +5, +4, +3, +2, +1 and 0. The elements' energies are our DFT code's too, as the chemical potentials are. The structures, the spins, the orbitals that decide which states count and the relaxation that follows a capture are VASP's. So are r²SCAN's own gap and band edges above, and the energy by which the perfect crystal traps a carrier, which therefore compares only roughly with the energies here.", "The level (+5/+2) takes more than one electron at once (negative U), and there the charge +4 lies 0.02 eV higher and +3 lies 0.38 eV higher.", "At a charge of +5, with one unpaired electron and 75% of the atoms' spin on one W, it has 6 O at 1.93 to 2.06 Å, and 2 O atoms have moved 0.7 to 0.9 Å towards it. At a charge of +2, it has 6 O at 1.94 to 2.26 Å. At a charge of +6, it has 6 O at 1.84 to 2.00 Å, and 2 O atoms have moved 0.8 to 1.0 Å towards it. At a charge of +1, with one unpaired electron and 75% of the atoms' spin on one W, it has 6 O at 2.06 to 2.27 Å and 1 W at 2.50 Å. At a charge of 0, it has 6 O at 2.05 to 2.29 Å and 1 W at 2.45 Å.", "At a charge of +2 the defect can capture a hole from the valence-band top, which frees 2.56 eV. The atoms then move, by 3.4 amu^½ Å in mass-weighted distance, and give 0.89 eV to phonons, so the emission peaks at 1.67 eV. Of that relaxation, 0.32 eV is the correction for the cell's size, mostly for the ions' polarisation beyond it. The motion and its forces are only those within the cell. By the forces that set off that motion, the phonons' mean energy is 54 meV. That makes the band 0.52 eV wide at half its height in the cold, and 0.59 eV at 300 K. The classical barrier to capture and the Huang–Rhys factor are too sensitive to the small forces that were left on the initial structure to be given. Any error in HSE06's gap passes into these energies. This capture is at the level (+3/+2), 2.56 eV above the valence-band top and 2.41 eV below the conduction-band bottom. That isn't among the levels above, since the state at a charge of +3 misses being stable by 0.38 eV where it comes nearest. In that state, with one unpaired electron and 71% of the atoms' spin on two W, it has 6 O at 1.94 to 2.30 Å. Stiff modes rule the phonons' mean energy, so a Huang–Rhys factor made from it would be a lower bound. This isn't the light of a transition within W's own d or f shells, which wasn't calculated. The hole is taken from its band's edge, though by this method it first traps itself in this crystal, by 0.93 eV, which would lower the zero-phonon line by as much. In our tests in GaN, this method's emission peaks were 0.15 to 0.9 eV too low.", "At a charge of +6 at least one starting structure didn't settle, or rearranged the whole cell, and is left out. Where W has a partly filled d or f shell, its levels are less sure, since r²SCAN misplaces such a shell. No run was made at a negative charge, since the search stops where PBEsol shows no level of the defect's own for more electrons, so such a state isn't ruled out. At a charge of +6 the correction for the cell's size is 4.6 eV. It takes the charge as a point, and hasn't been tested here at so high a charge, so what rests on that state is less sure than usual.", "O₂ is taken as no richer than at 1000 K and 1 bar, and all else is at 0 K. With the Fermi level less than 2.41 eV above the valence-band top its energy is below zero, so it would form until it had pushed the Fermi level back.", "The size correction reaches 4.6 eV, so the energy at a charge of +6, +5 and +4 is less sure. Each charge's spin was chosen at a k-point that splits degenerate levels, and in PBEsol unless another came close there, so a higher one may be the true one. Only its likeliest places were calculated, so a lower one may have been missed. Only the nearest neighbours are listed, so longer bonds may be left out. In such a compound of W, HSE06's gap may be too wide as well as too narrow, and the levels' depths err with it. The edges' error also passes into the formation energies of charged states, and of those with a shallow or localised carrier.", "The remaining notes are on the crystal's structure and ground state.", "The crystal lies 25 meV per atom above another structure of this formula, a measured one (COD 7712111) in space group P2/c.", "The ground state's band edges weren't searched for again with spin–orbit coupling, so its gap with that may be too wide."]}, "run_times": {"this_property": ["Our DFT code, r²SCAN single point (36 atoms, 24 k-points): 34 s on 4 vCPUs (AMD EPYC).", "Our DFT code, HSE06 single point with band energies (36 atoms, 18 k-points, bands at 3 k-points): 5.7 min on 16 vCPUs (AMD EPYC).", "Our DFT code, r²SCAN single point with band energies (36 atoms, 54 k-points, bands at 4 k-points): 16 s on 16 vCPUs (AMD EPYC).", "Our DFT code, r²SCAN DFPT Γ-point phonons, permittivity and Born charges with their ground state (36 atoms, 24 k-points, further k-points of its own for the field's response): 3.0 min on 16 vCPUs (AMD EPYC).", "pydefect, finite-size charge corrections, 31 runs: 2 to 3 s each on 4 vCPUs (AMD EPYC), summing to 74 s.", "Our DFT code, r²SCAN single point, 8 runs (1 k-point): from 16 s (72 atoms) to 2.8 min (73 atoms, spin-polarised, charged cell) on 4 vCPUs (Intel Xeon), summing to 8.6 min.", "Its runs, timed or not, include those on the perfect crystal, and any on an element, but not those behind its hull of competing phases."]}}